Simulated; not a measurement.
{"series": "Pairs of H in oxygen vacancies in amorphous In–Ga–Zn oxides with In:Zn = 1:2", "what_changes": "Ga's share of the cations, and the rate of cooling where the members' names differ in it", "about": "These values are gathered from the members' own records, and the series may have further members that aren't given here. A pair of members is compared in the methods that have both. The methods disagree on it if two put it in opposite orders, each by more than any stated margin, and it's otherwise too close to tell if one is within that margin. Signs are counted likewise. A percentage is null where the mean size is within the margin. Agreement between methods doesn't show that they're right.", "quantities": [{"quantity": "the share of sites that aren't at charge +2 with the Fermi level at the conduction edge, before any hop, in %", "methods_and_checks": ["Plane-wave PAW DFT, in periodic amorphous cells of about 72 metal atoms that a learned potential quenched and r²SCAN relaxed. r²SCAN found the structures, and the hybrids are single points there. DD-PBE0 has 1/ε∞ of exact exchange, and HISS is a double range-separated hybrid. \"HSE06, relaxed\" is no single point, but has each structure converged again in HSE06. At each charge DFT relaxed starting structures about the site, and for a full shell that stayed there a learned potential proposed more. The lowest form at the site was taken, which needn't be the lowest in the cell. Where hops were searched, it then settled, step by step, into any lower minimum that it reaches with its electrons kept, either over less than 0.2 eV or, if that minimum is no hop away, by a way no higher than its lowest hop. Values are for the settled form unless they say otherwise. At charge 0 only forms with both H on metals were searched, and others may lie lower. At +2, which was searched less widely, the pair is H₂, or one H on metal with a hydroxyl near it. A formation energy has the Fermi level at the conduction edge, counts O from ½O₂ and H from ½H₂ at rest, and has Kumagai and Oba's correction for a charge's images. A level (q/q′) is the Fermi level at which those charges tie. Levels are counted from the same method's conduction edge in the perfect cell, with its atoms at rest, so a negative one is in the gap and a positive one in the band. A site that traps nothing in r²SCAN counts as a donor in the hybrids too, in which no search was made. From each method's conduction edge, 29 levels lay on average 0.57 eV higher in r²SCAN than in the RPA with G₀W₀'s edge, and 0.40 higher in HSE06 (19 and 14% of G₀W₀'s gap). DD-PBE0's and HISS's differed from the RPA's by 2 and 5% of it (root mean squares), though their gaps are 17% wider. In a larger sample r²SCAN's offset from the RPA was about 60% greater in Ga₂O₃ than in In-rich films, and HSE06's 35% (from seven and eight levels), so both probably understate a fall in levels with Ga. Shallow forms may ionise in a larger cell, and are commonest in films with little Ga. We found no measured thermodynamic level or formation energy of this defect in an amorphous film, so those and their trends with composition are unchecked. HSE06's gap of amorphous InGaZnO₄ is 21% under measured ones, and DD-PBE0's and HISS's are 8 to 9% over."], "members": [{"member": "In:Ga:Zn = 1:0:2, cooled at 10 K/ps", "note": "Of 7 sites.", "r²SCAN": 0.0, "HSE06": 0.0, "DD-PBE0": 0.0, "HISS": 0.0}, {"member": "In:Ga:Zn = 1:1:2, cooled at 30 K/ps", "note": "Of 8 sites.", "r²SCAN": 0.0, "HSE06": 12.0, "DD-PBE0": 62.0, "HISS": 50.0}, {"member": "In:Ga:Zn = 1:3:2, cooled at 10 K/ps", "note": "Of 8 sites.", "r²SCAN": 0.0, "HSE06": 0.0, "DD-PBE0": 62.0, "HISS": 50.0}], "agreement": {"margin": 26.0, "all methods": {"on_each_member's_sign": {"agree": 0, "disagree": 0, "too_close_to_tell": 3}, "on_each_pair's_order": {"agree": 0, "disagree": 0, "too_close_to_tell": 3}}, "HSE06 against r²SCAN": {"on_each_member's_sign": {"agree": 0, "disagree": 0, "too_close_to_tell": 3}, "on_each_pair's_order": {"agree": 0, "disagree": 0, "too_close_to_tell": 3}, "mean_difference": 4.0, "mean_absolute_difference_as_percent_of_the_mean_size": null, "mean_absolute_difference_in_changes_between_members_as_percent_of_their_mean_size": null}, "DD-PBE0 against r²SCAN": {"on_each_member's_sign": {"agree": 0, "disagree": 0, "too_close_to_tell": 3}, "on_each_pair's_order": {"agree": 0, "disagree": 0, "too_close_to_tell": 3}, "mean_difference": 41.3, "mean_absolute_difference_as_percent_of_the_mean_size": null, "mean_absolute_difference_in_changes_between_members_as_percent_of_their_mean_size": null}, "HISS against r²SCAN": {"on_each_member's_sign": {"agree": 0, "disagree": 0, "too_close_to_tell": 3}, "on_each_pair's_order": {"agree": 0, "disagree": 0, "too_close_to_tell": 3}, "mean_difference": 33.3, "mean_absolute_difference_as_percent_of_the_mean_size": null, "mean_absolute_difference_in_changes_between_members_as_percent_of_their_mean_size": null}}}, {"quantity": "the mean over sites of the level (+2/0) from the conduction edge, in eV", "methods_and_checks": ["Plane-wave PAW DFT, in periodic amorphous cells of about 72 metal atoms that a learned potential quenched and r²SCAN relaxed. r²SCAN found the structures, and the hybrids are single points there. DD-PBE0 has 1/ε∞ of exact exchange, and HISS is a double range-separated hybrid. \"HSE06, relaxed\" is no single point, but has each structure converged again in HSE06. At each charge DFT relaxed starting structures about the site, and for a full shell that stayed there a learned potential proposed more. The lowest form at the site was taken, which needn't be the lowest in the cell. Where hops were searched, it then settled, step by step, into any lower minimum that it reaches with its electrons kept, either over less than 0.2 eV or, if that minimum is no hop away, by a way no higher than its lowest hop. Values are for the settled form unless they say otherwise. At charge 0 only forms with both H on metals were searched, and others may lie lower. At +2, which was searched less widely, the pair is H₂, or one H on metal with a hydroxyl near it. A formation energy has the Fermi level at the conduction edge, counts O from ½O₂ and H from ½H₂ at rest, and has Kumagai and Oba's correction for a charge's images. A level (q/q′) is the Fermi level at which those charges tie. Levels are counted from the same method's conduction edge in the perfect cell, with its atoms at rest, so a negative one is in the gap and a positive one in the band. A site that has no such form, as one that traps nothing, has no value. Two sites of a cell that give the same values, as where they lead to one form, count once. The methods share their sites, so they can agree on a difference that is only the sites' scatter, and the margin is only about one standard error of a difference. From each method's conduction edge, 29 levels lay on average 0.57 eV higher in r²SCAN than in the RPA with G₀W₀'s edge, and 0.40 higher in HSE06 (19 and 14% of G₀W₀'s gap). DD-PBE0's and HISS's differed from the RPA's by 2 and 5% of it (root mean squares), though their gaps are 17% wider. In a larger sample r²SCAN's offset from the RPA was about 60% greater in Ga₂O₃ than in In-rich films, and HSE06's 35% (from seven and eight levels), so both probably understate a fall in levels with Ga. Shallow forms may ionise in a larger cell, and are commonest in films with little Ga. We found no measured thermodynamic level or formation energy of this defect in an amorphous film, so those and their trends with composition are unchecked. HSE06's gap of amorphous InGaZnO₄ is 21% under measured ones, and DD-PBE0's and HISS's are 8 to 9% over."], "members": [{"member": "In:Ga:Zn = 1:0:2, cooled at 10 K/ps", "note": "Over 7 of 7 sites, with a standard error of about 0.07.", "r²SCAN": 0.9, "HSE06": 0.76, "DD-PBE0": 0.45, "HISS": 0.4, "HSE06, relaxed": 0.73}, {"member": "In:Ga:Zn = 1:1:2, cooled at 30 K/ps", "note": "Over 8 of 8 sites, with a standard error of about 0.08.", "r²SCAN": 0.57, "HSE06": 0.36, "DD-PBE0": -0.06, "HISS": -0.03, "HSE06, relaxed": 0.33}, {"member": "In:Ga:Zn = 1:3:2, cooled at 10 K/ps", "note": "Over 7 of 8 sites, with a standard error of about 0.09.", "r²SCAN": 0.57, "HSE06": 0.36, "DD-PBE0": -0.11, "HISS": 0.0, "HSE06, relaxed": 0.32}], "agreement": {"margin": 0.12, "all methods": {"on_each_member's_sign": {"agree": 1, "disagree": 0, "too_close_to_tell": 2}, "on_each_pair's_order": {"agree": 2, "disagree": 0, "too_close_to_tell": 1}}, "HSE06 against r²SCAN": {"on_each_member's_sign": {"agree": 3, "disagree": 0}, "on_each_pair's_order": {"agree": 2, "disagree": 0, "too_close_to_tell": 1}, "mean_difference": -0.187, "mean_absolute_difference_as_percent_of_the_mean_size": 27.5, "mean_absolute_difference_in_changes_between_members_as_percent_of_their_mean_size": 21.2}, "DD-PBE0 against r²SCAN": {"on_each_member's_sign": {"agree": 1, "disagree": 0, "too_close_to_tell": 2}, "on_each_pair's_order": {"agree": 2, "disagree": 0, "too_close_to_tell": 1}, "mean_difference": -0.587, "mean_absolute_difference_as_percent_of_the_mean_size": 86.3, "mean_absolute_difference_in_changes_between_members_as_percent_of_their_mean_size": 69.7}, "HISS against r²SCAN": {"on_each_member's_sign": {"agree": 1, "disagree": 0, "too_close_to_tell": 2}, "on_each_pair's_order": {"agree": 2, "disagree": 0, "too_close_to_tell": 1}, "mean_difference": -0.557, "mean_absolute_difference_as_percent_of_the_mean_size": 81.9, "mean_absolute_difference_in_changes_between_members_as_percent_of_their_mean_size": 30.3}, "HSE06, relaxed against r²SCAN": {"on_each_member's_sign": {"agree": 3, "disagree": 0}, "on_each_pair's_order": {"agree": 2, "disagree": 0, "too_close_to_tell": 1}, "mean_difference": -0.22, "mean_absolute_difference_as_percent_of_the_mean_size": 32.4, "mean_absolute_difference_in_changes_between_members_as_percent_of_their_mean_size": 24.2}}}, {"quantity": "the mean over sites of the level (+2/0) from the conduction edge once each charge has made the most downhill of its lowest few hops, if any, in eV", "methods_and_checks": ["Plane-wave PAW DFT, in periodic amorphous cells of about 72 metal atoms that a learned potential quenched and r²SCAN relaxed. r²SCAN found the structures, and the hybrids are single points there. DD-PBE0 has 1/ε∞ of exact exchange, and HISS is a double range-separated hybrid. \"HSE06, relaxed\" is no single point, but has each structure converged again in HSE06. At each charge DFT relaxed starting structures about the site, and for a full shell that stayed there a learned potential proposed more. The lowest form at the site was taken, which needn't be the lowest in the cell. Where hops were searched, it then settled, step by step, into any lower minimum that it reaches with its electrons kept, either over less than 0.2 eV or, if that minimum is no hop away, by a way no higher than its lowest hop. Values are for the settled form unless they say otherwise. At charge 0 only forms with both H on metals were searched, and others may lie lower. At +2, which was searched less widely, the pair is H₂, or one H on metal with a hydroxyl near it. A formation energy has the Fermi level at the conduction edge, counts O from ½O₂ and H from ½H₂ at rest, and has Kumagai and Oba's correction for a charge's images. A level (q/q′) is the Fermi level at which those charges tie. Levels are counted from the same method's conduction edge in the perfect cell, with its atoms at rest, so a negative one is in the gap and a positive one in the band. A site that has no such form, as one that traps nothing, has no value. Two sites of a cell that give the same values, as where they lead to one form, count once. The methods share their sites, so they can agree on a difference that is only the sites' scatter, and the margin is only about one standard error of a difference. From each method's conduction edge, 29 levels lay on average 0.57 eV higher in r²SCAN than in the RPA with G₀W₀'s edge, and 0.40 higher in HSE06 (19 and 14% of G₀W₀'s gap). DD-PBE0's and HISS's differed from the RPA's by 2 and 5% of it (root mean squares), though their gaps are 17% wider. In a larger sample r²SCAN's offset from the RPA was about 60% greater in Ga₂O₃ than in In-rich films, and HSE06's 35% (from seven and eight levels), so both probably understate a fall in levels with Ga. Shallow forms may ionise in a larger cell, and are commonest in films with little Ga. We found no measured thermodynamic level or formation energy of this defect in an amorphous film, so those and their trends with composition are unchecked. HSE06's gap of amorphous InGaZnO₄ is 21% under measured ones, and DD-PBE0's and HISS's are 8 to 9% over."], "members": [{"member": "In:Ga:Zn = 1:0:2, cooled at 10 K/ps", "note": "Over 7 of 7 sites, with a standard error of about 0.07.", "r²SCAN": 0.89, "HSE06": 0.73, "DD-PBE0": 0.43, "HISS": 0.38, "HSE06, relaxed": 0.7}, {"member": "In:Ga:Zn = 1:1:2, cooled at 30 K/ps", "note": "Over 8 of 8 sites, with a standard error of about 0.09.", "r²SCAN": 0.49, "HSE06": 0.27, "DD-PBE0": -0.14, "HISS": -0.06, "HSE06, relaxed": 0.24}, {"member": "In:Ga:Zn = 1:3:2, cooled at 10 K/ps", "note": "Over 7 of 8 sites, with a standard error of about 0.13.", "r²SCAN": 0.4, "HSE06": 0.19, "DD-PBE0": -0.28, "HISS": -0.16, "HSE06, relaxed": 0.16}], "agreement": {"margin": 0.18, "all methods": {"on_each_member's_sign": {"agree": 1, "disagree": 1, "too_close_to_tell": 1}, "on_each_pair's_order": {"agree": 2, "disagree": 0, "too_close_to_tell": 1}}, "HSE06 against r²SCAN": {"on_each_member's_sign": {"agree": 3, "disagree": 0}, "on_each_pair's_order": {"agree": 2, "disagree": 0, "too_close_to_tell": 1}, "mean_difference": -0.197, "mean_absolute_difference_as_percent_of_the_mean_size": 33.1, "mean_absolute_difference_in_changes_between_members_as_percent_of_their_mean_size": 12.2}, "DD-PBE0 against r²SCAN": {"on_each_member's_sign": {"agree": 1, "disagree": 1, "too_close_to_tell": 1}, "on_each_pair's_order": {"agree": 2, "disagree": 0, "too_close_to_tell": 1}, "mean_difference": -0.59, "mean_absolute_difference_as_percent_of_the_mean_size": 99.4, "mean_absolute_difference_in_changes_between_members_as_percent_of_their_mean_size": 44.9}, "HISS against r²SCAN": {"on_each_member's_sign": {"agree": 1, "disagree": 0, "too_close_to_tell": 2}, "on_each_pair's_order": {"agree": 2, "disagree": 0, "too_close_to_tell": 1}, "mean_difference": -0.54, "mean_absolute_difference_as_percent_of_the_mean_size": 91.0, "mean_absolute_difference_in_changes_between_members_as_percent_of_their_mean_size": 10.2}, "HSE06, relaxed against r²SCAN": {"on_each_member's_sign": {"agree": 2, "disagree": 0, "too_close_to_tell": 1}, "on_each_pair's_order": {"agree": 2, "disagree": 0, "too_close_to_tell": 1}, "mean_difference": -0.227, "mean_absolute_difference_as_percent_of_the_mean_size": 38.2, "mean_absolute_difference_in_changes_between_members_as_percent_of_their_mean_size": 12.2}}}, {"quantity": "the mean over sites of the formation energy at charge +2, in eV", "methods_and_checks": ["Plane-wave PAW DFT, in periodic amorphous cells of about 72 metal atoms that a learned potential quenched and r²SCAN relaxed. r²SCAN found the structures, and the hybrids are single points there. DD-PBE0 has 1/ε∞ of exact exchange, and HISS is a double range-separated hybrid. \"HSE06, relaxed\" is no single point, but has each structure converged again in HSE06. At each charge DFT relaxed starting structures about the site, and for a full shell that stayed there a learned potential proposed more. The lowest form at the site was taken, which needn't be the lowest in the cell. Where hops were searched, it then settled, step by step, into any lower minimum that it reaches with its electrons kept, either over less than 0.2 eV or, if that minimum is no hop away, by a way no higher than its lowest hop. Values are for the settled form unless they say otherwise. At charge 0 only forms with both H on metals were searched, and others may lie lower. At +2, which was searched less widely, the pair is H₂, or one H on metal with a hydroxyl near it. A formation energy has the Fermi level at the conduction edge, counts O from ½O₂ and H from ½H₂ at rest, and has Kumagai and Oba's correction for a charge's images. A level (q/q′) is the Fermi level at which those charges tie. Levels are counted from the same method's conduction edge in the perfect cell, with its atoms at rest, so a negative one is in the gap and a positive one in the band. A site that has no such form, as one that traps nothing, has no value. Two sites of a cell that give the same values, as where they lead to one form, count once. The methods share their sites, so they can agree on a difference that is only the sites' scatter, and the margin is only about one standard error of a difference. From each method's conduction edge, 29 levels lay on average 0.57 eV higher in r²SCAN than in the RPA with G₀W₀'s edge, and 0.40 higher in HSE06 (19 and 14% of G₀W₀'s gap). DD-PBE0's and HISS's differed from the RPA's by 2 and 5% of it (root mean squares), though their gaps are 17% wider. In a larger sample r²SCAN's offset from the RPA was about 60% greater in Ga₂O₃ than in In-rich films, and HSE06's 35% (from seven and eight levels), so both probably understate a fall in levels with Ga. Shallow forms may ionise in a larger cell, and are commonest in films with little Ga. We found no measured thermodynamic level or formation energy of this defect in an amorphous film, so those and their trends with composition are unchecked. HSE06's gap of amorphous InGaZnO₄ is 21% under measured ones, and DD-PBE0's and HISS's are 8 to 9% over."], "members": [{"member": "In:Ga:Zn = 1:0:2, cooled at 10 K/ps", "note": "Over 7 of 7 sites, with a standard error of about 0.11.", "r²SCAN": 1.74, "HSE06": 1.89, "DD-PBE0": 2.5, "HISS": 2.78, "HSE06, relaxed": 1.95}, {"member": "In:Ga:Zn = 1:1:2, cooled at 30 K/ps", "note": "Over 8 of 8 sites, with a standard error of about 0.08.", "r²SCAN": 2.57, "HSE06": 2.82, "DD-PBE0": 3.67, "HISS": 3.74, "HSE06, relaxed": 2.88}, {"member": "In:Ga:Zn = 1:3:2, cooled at 10 K/ps", "note": "Over 8 of 8 sites, with a standard error of about 0.18.", "r²SCAN": 3.12, "HSE06": 3.45, "DD-PBE0": 4.44, "HISS": 4.42, "HSE06, relaxed": 3.52}], "agreement": {"margin": 0.25, "all methods": {"on_each_member's_sign": {"agree": 3, "disagree": 0}, "on_each_pair's_order": {"agree": 3, "disagree": 0}}, "HSE06 against r²SCAN": {"on_each_member's_sign": {"agree": 3, "disagree": 0}, "on_each_pair's_order": {"agree": 3, "disagree": 0}, "mean_difference": 0.243, "mean_absolute_difference_as_percent_of_the_mean_size": 9.8, "mean_absolute_difference_in_changes_between_members_as_percent_of_their_mean_size": 13.0}, "DD-PBE0 against r²SCAN": {"on_each_member's_sign": {"agree": 3, "disagree": 0}, "on_each_pair's_order": {"agree": 3, "disagree": 0}, "mean_difference": 1.06, "mean_absolute_difference_as_percent_of_the_mean_size": 42.8, "mean_absolute_difference_in_changes_between_members_as_percent_of_their_mean_size": 40.6}, "HISS against r²SCAN": {"on_each_member's_sign": {"agree": 3, "disagree": 0}, "on_each_pair's_order": {"agree": 3, "disagree": 0}, "mean_difference": 1.17, "mean_absolute_difference_as_percent_of_the_mean_size": 47.2, "mean_absolute_difference_in_changes_between_members_as_percent_of_their_mean_size": 18.8}, "HSE06, relaxed against r²SCAN": {"on_each_member's_sign": {"agree": 3, "disagree": 0}, "on_each_pair's_order": {"agree": 3, "disagree": 0}, "mean_difference": 0.307, "mean_absolute_difference_as_percent_of_the_mean_size": 12.4, "mean_absolute_difference_in_changes_between_members_as_percent_of_their_mean_size": 13.8}}}, {"quantity": "the mean over sites of the formation energy at charge 0, in eV", "methods_and_checks": ["Plane-wave PAW DFT, in periodic amorphous cells of about 72 metal atoms that a learned potential quenched and r²SCAN relaxed. r²SCAN found the structures, and the hybrids are single points there. DD-PBE0 has 1/ε∞ of exact exchange, and HISS is a double range-separated hybrid. \"HSE06, relaxed\" is no single point, but has each structure converged again in HSE06. At each charge DFT relaxed starting structures about the site, and for a full shell that stayed there a learned potential proposed more. The lowest form at the site was taken, which needn't be the lowest in the cell. Where hops were searched, it then settled, step by step, into any lower minimum that it reaches with its electrons kept, either over less than 0.2 eV or, if that minimum is no hop away, by a way no higher than its lowest hop. Values are for the settled form unless they say otherwise. At charge 0 only forms with both H on metals were searched, and others may lie lower. At +2, which was searched less widely, the pair is H₂, or one H on metal with a hydroxyl near it. A formation energy has the Fermi level at the conduction edge, counts O from ½O₂ and H from ½H₂ at rest, and has Kumagai and Oba's correction for a charge's images. A level (q/q′) is the Fermi level at which those charges tie. Levels are counted from the same method's conduction edge in the perfect cell, with its atoms at rest, so a negative one is in the gap and a positive one in the band. A site that has no such form, as one that traps nothing, has no value. Two sites of a cell that give the same values, as where they lead to one form, count once. The methods share their sites, so they can agree on a difference that is only the sites' scatter, and the margin is only about one standard error of a difference. From each method's conduction edge, 29 levels lay on average 0.57 eV higher in r²SCAN than in the RPA with G₀W₀'s edge, and 0.40 higher in HSE06 (19 and 14% of G₀W₀'s gap). DD-PBE0's and HISS's differed from the RPA's by 2 and 5% of it (root mean squares), though their gaps are 17% wider. In a larger sample r²SCAN's offset from the RPA was about 60% greater in Ga₂O₃ than in In-rich films, and HSE06's 35% (from seven and eight levels), so both probably understate a fall in levels with Ga. Shallow forms may ionise in a larger cell, and are commonest in films with little Ga. We found no measured thermodynamic level or formation energy of this defect in an amorphous film, so those and their trends with composition are unchecked. HSE06's gap of amorphous InGaZnO₄ is 21% under measured ones, and DD-PBE0's and HISS's are 8 to 9% over."], "members": [{"member": "In:Ga:Zn = 1:0:2, cooled at 10 K/ps", "note": "Over 7 of 7 sites, with a standard error of about 0.23.", "r²SCAN": 3.54, "HSE06": 3.4, "DD-PBE0": 3.4, "HISS": 3.58, "HSE06, relaxed": 3.4}, {"member": "In:Ga:Zn = 1:1:2, cooled at 30 K/ps", "note": "Over 8 of 8 sites, with a standard error of about 0.11.", "r²SCAN": 3.72, "HSE06": 3.54, "DD-PBE0": 3.54, "HISS": 3.68, "HSE06, relaxed": 3.54}, {"member": "In:Ga:Zn = 1:3:2, cooled at 10 K/ps", "note": "Over 7 of 8 sites, with a standard error of about 0.11.", "r²SCAN": 4.17, "HSE06": 4.08, "DD-PBE0": 4.1, "HISS": 4.3, "HSE06, relaxed": 4.07}], "agreement": {"margin": 0.32, "all methods": {"on_each_member's_sign": {"agree": 3, "disagree": 0}, "on_each_pair's_order": {"agree": 2, "disagree": 0, "too_close_to_tell": 1}}, "HSE06 against r²SCAN": {"on_each_member's_sign": {"agree": 3, "disagree": 0}, "on_each_pair's_order": {"agree": 2, "disagree": 0, "too_close_to_tell": 1}, "mean_difference": -0.137, "mean_absolute_difference_as_percent_of_the_mean_size": 3.6, "mean_absolute_difference_in_changes_between_members_as_percent_of_their_mean_size": 14.3}, "DD-PBE0 against r²SCAN": {"on_each_member's_sign": {"agree": 3, "disagree": 0}, "on_each_pair's_order": {"agree": 2, "disagree": 0, "too_close_to_tell": 1}, "mean_difference": -0.13, "mean_absolute_difference_as_percent_of_the_mean_size": 3.4, "mean_absolute_difference_in_changes_between_members_as_percent_of_their_mean_size": 17.5}, "HISS against r²SCAN": {"on_each_member's_sign": {"agree": 3, "disagree": 0}, "on_each_pair's_order": {"agree": 2, "disagree": 0, "too_close_to_tell": 1}, "mean_difference": 0.0433, "mean_absolute_difference_as_percent_of_the_mean_size": 1.8, "mean_absolute_difference_in_changes_between_members_as_percent_of_their_mean_size": 27.0}, "HSE06, relaxed against r²SCAN": {"on_each_member's_sign": {"agree": 3, "disagree": 0}, "on_each_pair's_order": {"agree": 2, "disagree": 0, "too_close_to_tell": 1}, "mean_difference": -0.14, "mean_absolute_difference_as_percent_of_the_mean_size": 3.7, "mean_absolute_difference_in_changes_between_members_as_percent_of_their_mean_size": 12.7}}}, {"quantity": "the mean over sites of the energy of filling the same site's vacancy from H₂, from charge 0 to 0, for each H and with electrons at the conduction edge, in eV", "methods_and_checks": ["Plane-wave PAW DFT, in periodic amorphous cells of about 72 metal atoms that a learned potential quenched and r²SCAN relaxed. r²SCAN found the structures, and the hybrids are single points there. DD-PBE0 has 1/ε∞ of exact exchange, and HISS is a double range-separated hybrid. \"HSE06, relaxed\" is no single point, but has each structure converged again in HSE06. At each charge DFT relaxed starting structures about the site, and for a full shell that stayed there a learned potential proposed more. The lowest form at the site was taken, which needn't be the lowest in the cell. Where hops were searched, it then settled, step by step, into any lower minimum that it reaches with its electrons kept, either over less than 0.2 eV or, if that minimum is no hop away, by a way no higher than its lowest hop. Values are for the settled form unless they say otherwise. At charge 0 only forms with both H on metals were searched, and others may lie lower. At +2, which was searched less widely, the pair is H₂, or one H on metal with a hydroxyl near it. A formation energy has the Fermi level at the conduction edge, counts O from ½O₂ and H from ½H₂ at rest, and has Kumagai and Oba's correction for a charge's images. A level (q/q′) is the Fermi level at which those charges tie. Levels are counted from the same method's conduction edge in the perfect cell, with its atoms at rest, so a negative one is in the gap and a positive one in the band. A site that has no such form, as one that traps nothing, has no value. Two sites of a cell that give the same values, as where they lead to one form, count once. The methods share their sites, so they can agree on a difference that is only the sites' scatter, and the margin is only about one standard error of a difference. From each method's conduction edge, 29 levels lay on average 0.57 eV higher in r²SCAN than in the RPA with G₀W₀'s edge, and 0.40 higher in HSE06 (19 and 14% of G₀W₀'s gap). DD-PBE0's and HISS's differed from the RPA's by 2 and 5% of it (root mean squares), though their gaps are 17% wider. In a larger sample r²SCAN's offset from the RPA was about 60% greater in Ga₂O₃ than in In-rich films, and HSE06's 35% (from seven and eight levels), so both probably understate a fall in levels with Ga. Shallow forms may ionise in a larger cell, and are commonest in films with little Ga. We found no measured thermodynamic level or formation energy of this defect in an amorphous film, so those and their trends with composition are unchecked. HSE06's gap of amorphous InGaZnO₄ is 21% under measured ones, and DD-PBE0's and HISS's are 8 to 9% over."], "members": [{"member": "In:Ga:Zn = 1:0:2, cooled at 10 K/ps", "note": "Over 5 of 7 sites, with a standard error of about 0.03.", "r²SCAN": 0.34, "HSE06": 0.38, "DD-PBE0": 0.37, "HISS": 0.26, "HSE06, relaxed": 0.38}, {"member": "In:Ga:Zn = 1:1:2, cooled at 30 K/ps", "note": "Over 7 of 8 sites, with a standard error of about 0.07.", "r²SCAN": 0.13, "HSE06": 0.15, "DD-PBE0": 0.11, "HISS": 0.0, "HSE06, relaxed": 0.15}, {"member": "In:Ga:Zn = 1:3:2, cooled at 10 K/ps", "note": "Over 7 of 8 sites, with a standard error of about 0.03.", "r²SCAN": 0.24, "HSE06": 0.28, "DD-PBE0": 0.24, "HISS": 0.18, "HSE06, relaxed": 0.27}], "agreement": {"margin": 0.1, "all methods": {"on_each_member's_sign": {"agree": 2, "disagree": 0, "too_close_to_tell": 1}, "on_each_pair's_order": {"agree": 2, "disagree": 0, "too_close_to_tell": 1}}, "HSE06 against r²SCAN": {"on_each_member's_sign": {"agree": 3, "disagree": 0}, "on_each_pair's_order": {"agree": 2, "disagree": 0, "too_close_to_tell": 1}, "mean_difference": 0.0333, "mean_absolute_difference_as_percent_of_the_mean_size": 14.1, "mean_absolute_difference_in_changes_between_members_as_percent_of_their_mean_size": 9.5}, "DD-PBE0 against r²SCAN": {"on_each_member's_sign": {"agree": 3, "disagree": 0}, "on_each_pair's_order": {"agree": 2, "disagree": 0, "too_close_to_tell": 1}, "mean_difference": 0.00333, "mean_absolute_difference_as_percent_of_the_mean_size": 7.0, "mean_absolute_difference_in_changes_between_members_as_percent_of_their_mean_size": 23.8}, "HISS against r²SCAN": {"on_each_member's_sign": {"agree": 2, "disagree": 0, "too_close_to_tell": 1}, "on_each_pair's_order": {"agree": 2, "disagree": 0, "too_close_to_tell": 1}, "mean_difference": -0.09, "mean_absolute_difference_as_percent_of_the_mean_size": 38.0, "mean_absolute_difference_in_changes_between_members_as_percent_of_their_mean_size": 33.3}, "HSE06, relaxed against r²SCAN": {"on_each_member's_sign": {"agree": 3, "disagree": 0}, "on_each_pair's_order": {"agree": 2, "disagree": 0, "too_close_to_tell": 1}, "mean_difference": 0.03, "mean_absolute_difference_as_percent_of_the_mean_size": 12.7, "mean_absolute_difference_in_changes_between_members_as_percent_of_their_mean_size": 9.5}}}, {"quantity": "the mean over sites of the energy of filling the same site's vacancy from H₂, from charge +2 to 0, for each H and with electrons at the conduction edge, in eV", "methods_and_checks": ["Plane-wave PAW DFT, in periodic amorphous cells of about 72 metal atoms that a learned potential quenched and r²SCAN relaxed. r²SCAN found the structures, and the hybrids are single points there. DD-PBE0 has 1/ε∞ of exact exchange, and HISS is a double range-separated hybrid. \"HSE06, relaxed\" is no single point, but has each structure converged again in HSE06. At each charge DFT relaxed starting structures about the site, and for a full shell that stayed there a learned potential proposed more. The lowest form at the site was taken, which needn't be the lowest in the cell. Where hops were searched, it then settled, step by step, into any lower minimum that it reaches with its electrons kept, either over less than 0.2 eV or, if that minimum is no hop away, by a way no higher than its lowest hop. Values are for the settled form unless they say otherwise. At charge 0 only forms with both H on metals were searched, and others may lie lower. At +2, which was searched less widely, the pair is H₂, or one H on metal with a hydroxyl near it. A formation energy has the Fermi level at the conduction edge, counts O from ½O₂ and H from ½H₂ at rest, and has Kumagai and Oba's correction for a charge's images. A level (q/q′) is the Fermi level at which those charges tie. Levels are counted from the same method's conduction edge in the perfect cell, with its atoms at rest, so a negative one is in the gap and a positive one in the band. A site that has no such form, as one that traps nothing, has no value. Two sites of a cell that give the same values, as where they lead to one form, count once. The methods share their sites, so they can agree on a difference that is only the sites' scatter, and the margin is only about one standard error of a difference. From each method's conduction edge, 29 levels lay on average 0.57 eV higher in r²SCAN than in the RPA with G₀W₀'s edge, and 0.40 higher in HSE06 (19 and 14% of G₀W₀'s gap). DD-PBE0's and HISS's differed from the RPA's by 2 and 5% of it (root mean squares), though their gaps are 17% wider. In a larger sample r²SCAN's offset from the RPA was about 60% greater in Ga₂O₃ than in In-rich films, and HSE06's 35% (from seven and eight levels), so both probably understate a fall in levels with Ga. Shallow forms may ionise in a larger cell, and are commonest in films with little Ga. We found no measured thermodynamic level or formation energy of this defect in an amorphous film, so those and their trends with composition are unchecked. HSE06's gap of amorphous InGaZnO₄ is 21% under measured ones, and DD-PBE0's and HISS's are 8 to 9% over."], "members": [{"member": "In:Ga:Zn = 1:0:2, cooled at 10 K/ps", "note": "Over 5 of 7 sites, with a standard error of about 0.27.", "r²SCAN": 0.37, "HSE06": 0.21, "DD-PBE0": -0.1, "HISS": -0.24, "HSE06, relaxed": 0.17}, {"member": "In:Ga:Zn = 1:1:2, cooled at 30 K/ps", "note": "Over 8 of 8 sites, with a standard error of about 0.10.", "r²SCAN": 0.09, "HSE06": -0.14, "DD-PBE0": -0.59, "HISS": -0.61, "HSE06, relaxed": -0.17}, {"member": "In:Ga:Zn = 1:3:2, cooled at 10 K/ps", "note": "Over 7 of 8 sites, with a standard error of about 0.12.", "r²SCAN": 0.2, "HSE06": -0.03, "DD-PBE0": -0.53, "HISS": -0.48, "HSE06, relaxed": -0.07}], "agreement": {"margin": 0.39, "all methods": {"on_each_member's_sign": {"agree": 0, "disagree": 0, "too_close_to_tell": 3}, "on_each_pair's_order": {"agree": 0, "disagree": 0, "too_close_to_tell": 3}}, "HSE06 against r²SCAN": {"on_each_member's_sign": {"agree": 0, "disagree": 0, "too_close_to_tell": 3}, "on_each_pair's_order": {"agree": 0, "disagree": 0, "too_close_to_tell": 3}, "mean_difference": -0.207, "mean_absolute_difference_as_percent_of_the_mean_size": null, "mean_absolute_difference_in_changes_between_members_as_percent_of_their_mean_size": null}, "DD-PBE0 against r²SCAN": {"on_each_member's_sign": {"agree": 0, "disagree": 0, "too_close_to_tell": 3}, "on_each_pair's_order": {"agree": 0, "disagree": 0, "too_close_to_tell": 3}, "mean_difference": -0.627, "mean_absolute_difference_as_percent_of_the_mean_size": null, "mean_absolute_difference_in_changes_between_members_as_percent_of_their_mean_size": null}, "HISS against r²SCAN": {"on_each_member's_sign": {"agree": 0, "disagree": 0, "too_close_to_tell": 3}, "on_each_pair's_order": {"agree": 0, "disagree": 0, "too_close_to_tell": 3}, "mean_difference": -0.663, "mean_absolute_difference_as_percent_of_the_mean_size": null, "mean_absolute_difference_in_changes_between_members_as_percent_of_their_mean_size": null}, "HSE06, relaxed against r²SCAN": {"on_each_member's_sign": {"agree": 0, "disagree": 0, "too_close_to_tell": 3}, "on_each_pair's_order": {"agree": 0, "disagree": 0, "too_close_to_tell": 3}, "mean_difference": -0.243, "mean_absolute_difference_as_percent_of_the_mean_size": null, "mean_absolute_difference_in_changes_between_members_as_percent_of_their_mean_size": null}}}, {"quantity": "the mean over sites of the barrier of the lowest hop found at charge 0 (H moves among the metals), in eV", "methods_and_checks": ["Plane-wave PAW DFT, in periodic amorphous cells of about 72 metal atoms that a learned potential quenched and r²SCAN relaxed. r²SCAN found the structures, and the hybrids are single points there. DD-PBE0 has 1/ε∞ of exact exchange, and HISS is a double range-separated hybrid. \"HSE06, relaxed\" is no single point, but has each structure converged again in HSE06. At each charge DFT relaxed starting structures about the site, and for a full shell that stayed there a learned potential proposed more. The lowest form at the site was taken, which needn't be the lowest in the cell. Where hops were searched, it then settled, step by step, into any lower minimum that it reaches with its electrons kept, either over less than 0.2 eV or, if that minimum is no hop away, by a way no higher than its lowest hop. Values are for the settled form unless they say otherwise. At charge 0 only forms with both H on metals were searched, and others may lie lower. At +2, which was searched less widely, the pair is H₂, or one H on metal with a hydroxyl near it. A hop moves an O or H by over 1.5 Å to another site, or changes what an H is bonded to. It keeps any trapped electrons at every minimum and saddle on its way, and in r²SCAN has a barrier back of at least 0.15 eV. Its barrier is r²SCAN's highest saddle over the start, with no zero-point energy or correction for images. Where it has several, those within 0.1 eV of that one were tested too, and some lower ones, as where its prefactor is large. Its rate adds the waiting time over any of them that lengthens the wait by a quarter or more in some method. An untested one may still be the slowest. A rate is along that one way, and counts no time in any minimum but the start. A hop's end may fall further. A single hop may be undone, so these aren't the activation energies of diffusion. A hop is a site's lowest of its sort in r²SCAN, even where the defect would sooner ionise. A site has no value where none of that sort was converged, and may have none where its search suggests a lower one, so those that have one needn't be typical. Nor has it one in a method in which the hop is shallow, with a filled level at its start or a counted saddle over the conduction edge or within 0.3 eV of it. Two sites of a cell that give the same values, as where they lead to one form, count once. The methods share their sites, so they can agree on a difference that is only the sites' scatter, and the margin is only about one standard error of a difference. Against the RPA at the same structures, 36 barriers of defects with H were on average 12% lower in r²SCAN, and 7 to 8% in HSE06 and DD-PBE0, while HISS's scattered by 12%. For 24 of bare vacancies, the root mean square difference was 5% in HSE06 and DD-PBE0, 10% in r²SCAN and 14% in HISS. Converged again in cells eight times as large, in r²SCAN at the lower cutoff, 61 barriers moved by 0.10 eV (root mean square; 12% of their mean), and most where the defect rearranges the film widely. Nine more had saddles whose filled level lay over r²SCAN's conduction edge or within 0.3 eV of it, and at least four of those ionised. Even with their electrons kept at the defect, the nine fell by 25% on average (17% in HSE06 at those structures), and two by over 75%. We found no measured barrier or rate that is known to be this defect's, so these values are unchecked. Models of films' anneals and transistors' drift that were built on like calculations have missed their tests against measurements."], "members": [{"member": "In:Ga:Zn = 1:0:2, cooled at 10 K/ps", "note": "Over 6 of 7 sites, with a standard error of about 0.14.", "r²SCAN": 0.65, "HSE06": 0.69, "DD-PBE0": 0.69, "HISS": 0.78, "HSE06, relaxed": 0.7}, {"member": "In:Ga:Zn = 1:1:2, cooled at 30 K/ps", "note": "Over 8 of 8 sites, with a standard error of about 0.14. In r²SCAN the defect would probably ionise first at 1 of them.", "r²SCAN": 0.85, "HSE06": 0.92, "DD-PBE0": 0.94, "HISS": 1.03, "HSE06, relaxed": 0.91}, {"member": "In:Ga:Zn = 1:3:2, cooled at 10 K/ps", "note": "Over 7 of 8 sites, with a standard error of about 0.13.", "r²SCAN": 0.63, "HSE06": 0.69, "DD-PBE0": 0.72, "HISS": 0.82}], "agreement": {"margin": 0.2, "all methods": {"on_each_member's_sign": {"agree": 3, "disagree": 0}, "on_each_pair's_order": {"agree": 1, "disagree": 0, "too_close_to_tell": 2}}, "HSE06 against r²SCAN": {"on_each_member's_sign": {"agree": 3, "disagree": 0}, "on_each_pair's_order": {"agree": 1, "disagree": 0, "too_close_to_tell": 2}, "mean_difference": 0.0567, "mean_absolute_difference_as_percent_of_the_mean_size": 8.0, "mean_absolute_difference_in_changes_between_members_as_percent_of_their_mean_size": null}, "DD-PBE0 against r²SCAN": {"on_each_member's_sign": {"agree": 3, "disagree": 0}, "on_each_pair's_order": {"agree": 1, "disagree": 0, "too_close_to_tell": 2}, "mean_difference": 0.0733, "mean_absolute_difference_as_percent_of_the_mean_size": 10.3, "mean_absolute_difference_in_changes_between_members_as_percent_of_their_mean_size": null}, "HISS against r²SCAN": {"on_each_member's_sign": {"agree": 3, "disagree": 0}, "on_each_pair's_order": {"agree": 1, "disagree": 0, "too_close_to_tell": 2}, "mean_difference": 0.167, "mean_absolute_difference_as_percent_of_the_mean_size": 23.5, "mean_absolute_difference_in_changes_between_members_as_percent_of_their_mean_size": null}, "HSE06, relaxed against r²SCAN": {"on_each_member's_sign": {"agree": 2, "disagree": 0}, "on_each_pair's_order": {"agree": 0, "disagree": 0, "too_close_to_tell": 1}, "mean_difference": 0.055, "mean_absolute_difference_as_percent_of_the_mean_size": 7.3, "mean_absolute_difference_in_changes_between_members_as_percent_of_their_mean_size": null}}}, {"quantity": "the mean over sites of log10 of the rate per second of the lowest hop found at charge 0 (H moves among the metals), at 400 °C", "methods_and_checks": ["Plane-wave PAW DFT, in periodic amorphous cells of about 72 metal atoms that a learned potential quenched and r²SCAN relaxed. r²SCAN found the structures, and the hybrids are single points there. DD-PBE0 has 1/ε∞ of exact exchange, and HISS is a double range-separated hybrid. \"HSE06, relaxed\" is no single point, but has each structure converged again in HSE06. At each charge DFT relaxed starting structures about the site, and for a full shell that stayed there a learned potential proposed more. The lowest form at the site was taken, which needn't be the lowest in the cell. Where hops were searched, it then settled, step by step, into any lower minimum that it reaches with its electrons kept, either over less than 0.2 eV or, if that minimum is no hop away, by a way no higher than its lowest hop. Values are for the settled form unless they say otherwise. At charge 0 only forms with both H on metals were searched, and others may lie lower. At +2, which was searched less widely, the pair is H₂, or one H on metal with a hydroxyl near it. A hop moves an O or H by over 1.5 Å to another site, or changes what an H is bonded to. It keeps any trapped electrons at every minimum and saddle on its way, and in r²SCAN has a barrier back of at least 0.15 eV. Its barrier is r²SCAN's highest saddle over the start, with no zero-point energy or correction for images. Where it has several, those within 0.1 eV of that one were tested too, and some lower ones, as where its prefactor is large. Its rate adds the waiting time over any of them that lengthens the wait by a quarter or more in some method. An untested one may still be the slowest. A rate is along that one way, and counts no time in any minimum but the start. A hop's end may fall further. A single hop may be undone, so these aren't the activation energies of diffusion. A hop is a site's lowest of its sort in r²SCAN, even where the defect would sooner ionise. A site has no value where none of that sort was converged, and may have none where its search suggests a lower one, so those that have one needn't be typical. Nor has it one in a method in which the hop is shallow, with a filled level at its start or a counted saddle over the conduction edge or within 0.3 eV of it. Rates are from harmonic transition-state theory with quantum modes and no thermal expansion, times Skodje and Truhlar's tunnelling factor for a parabolic barrier. A prefactor is one saddle's rate divided by exp(−barrier/kT), so it includes the zero-point energy, which the barrier leaves out. Every method's rate has r²SCAN's prefactor, in which any other mode within 15 cm⁻¹ of zero counts as 15. Two sites of a cell that give the same values, as where they lead to one form, count once. The methods share their sites, so they can agree on a difference that is only the sites' scatter, and the margin is only about one standard error of a difference. Against the RPA at the same structures, 36 barriers of defects with H were on average 12% lower in r²SCAN, and 7 to 8% in HSE06 and DD-PBE0, while HISS's scattered by 12%. For 24 of bare vacancies, the root mean square difference was 5% in HSE06 and DD-PBE0, 10% in r²SCAN and 14% in HISS. Converged again in cells eight times as large, in r²SCAN at the lower cutoff, 61 barriers moved by 0.10 eV (root mean square; 12% of their mean), and most where the defect rearranges the film widely. Nine more had saddles whose filled level lay over r²SCAN's conduction edge or within 0.3 eV of it, and at least four of those ionised. Even with their electrons kept at the defect, the nine fell by 25% on average (17% in HSE06 at those structures), and two by over 75%. We found no measured barrier or rate that is known to be this defect's, so these values are unchecked. Models of films' anneals and transistors' drift that were built on like calculations have missed their tests against measurements."], "members": [{"member": "In:Ga:Zn = 1:0:2, cooled at 10 K/ps", "note": "Over 6 of 7 sites, with a standard error of about 0.93.", "r²SCAN": 8.6, "HSE06": 8.3, "DD-PBE0": 8.3, "HISS": 7.7, "HSE06, relaxed": 8.3}, {"member": "In:Ga:Zn = 1:1:2, cooled at 30 K/ps", "note": "Over 8 of 8 sites, with a standard error of about 1.10. In r²SCAN the defect would probably ionise first at 1 of them.", "r²SCAN": 7.0, "HSE06": 6.6, "DD-PBE0": 6.4, "HISS": 5.8, "HSE06, relaxed": 6.6}, {"member": "In:Ga:Zn = 1:3:2, cooled at 10 K/ps", "note": "Over 7 of 8 sites, with a standard error of about 0.89.", "r²SCAN": 8.8, "HSE06": 8.4, "DD-PBE0": 8.2, "HISS": 7.4}], "agreement": {"margin": 1.55, "all methods": {"on_each_member's_sign": {"agree": 3, "disagree": 0}, "on_each_pair's_order": {"agree": 2, "disagree": 0, "too_close_to_tell": 1}}, "HSE06 against r²SCAN": {"on_each_member's_sign": {"agree": 3, "disagree": 0}, "on_each_pair's_order": {"agree": 2, "disagree": 0, "too_close_to_tell": 1}, "mean_difference": -0.367, "mean_absolute_difference_as_percent_of_the_mean_size": 4.5, "mean_absolute_difference_in_changes_between_members_as_percent_of_their_mean_size": null}, "DD-PBE0 against r²SCAN": {"on_each_member's_sign": {"agree": 3, "disagree": 0}, "on_each_pair's_order": {"agree": 2, "disagree": 0, "too_close_to_tell": 1}, "mean_difference": -0.5, "mean_absolute_difference_as_percent_of_the_mean_size": 6.1, "mean_absolute_difference_in_changes_between_members_as_percent_of_their_mean_size": null}, "HISS against r²SCAN": {"on_each_member's_sign": {"agree": 3, "disagree": 0}, "on_each_pair's_order": {"agree": 2, "disagree": 0, "too_close_to_tell": 1}, "mean_difference": -1.17, "mean_absolute_difference_as_percent_of_the_mean_size": 14.3, "mean_absolute_difference_in_changes_between_members_as_percent_of_their_mean_size": null}, "HSE06, relaxed against r²SCAN": {"on_each_member's_sign": {"agree": 2, "disagree": 0}, "on_each_pair's_order": {"agree": 1, "disagree": 0}, "mean_difference": -0.35, "mean_absolute_difference_as_percent_of_the_mean_size": 4.5, "mean_absolute_difference_in_changes_between_members_as_percent_of_their_mean_size": 6.3}}}, {"quantity": "the mean over sites of the barrier of the lowest hop found at charge 0 (from two H on metals to one H on metal and a hydroxyl), in eV", "methods_and_checks": ["Plane-wave PAW DFT, in periodic amorphous cells of about 72 metal atoms that a learned potential quenched and r²SCAN relaxed. r²SCAN found the structures, and the hybrids are single points there. DD-PBE0 has 1/ε∞ of exact exchange, and HISS is a double range-separated hybrid. \"HSE06, relaxed\" is no single point, but has each structure converged again in HSE06. At each charge DFT relaxed starting structures about the site, and for a full shell that stayed there a learned potential proposed more. The lowest form at the site was taken, which needn't be the lowest in the cell. Where hops were searched, it then settled, step by step, into any lower minimum that it reaches with its electrons kept, either over less than 0.2 eV or, if that minimum is no hop away, by a way no higher than its lowest hop. Values are for the settled form unless they say otherwise. At charge 0 only forms with both H on metals were searched, and others may lie lower. At +2, which was searched less widely, the pair is H₂, or one H on metal with a hydroxyl near it. A hop moves an O or H by over 1.5 Å to another site, or changes what an H is bonded to. It keeps any trapped electrons at every minimum and saddle on its way, and in r²SCAN has a barrier back of at least 0.15 eV. Its barrier is r²SCAN's highest saddle over the start, with no zero-point energy or correction for images. Where it has several, those within 0.1 eV of that one were tested too, and some lower ones, as where its prefactor is large. Its rate adds the waiting time over any of them that lengthens the wait by a quarter or more in some method. An untested one may still be the slowest. A rate is along that one way, and counts no time in any minimum but the start. A hop's end may fall further. A single hop may be undone, so these aren't the activation energies of diffusion. A hop is a site's lowest of its sort in r²SCAN, even where the defect would sooner ionise. A site has no value where none of that sort was converged, and may have none where its search suggests a lower one, so those that have one needn't be typical. Nor has it one in a method in which the hop is shallow, with a filled level at its start or a counted saddle over the conduction edge or within 0.3 eV of it. Two sites of a cell that give the same values, as where they lead to one form, count once. The methods share their sites, so they can agree on a difference that is only the sites' scatter, and the margin is only about one standard error of a difference. Against the RPA at the same structures, 36 barriers of defects with H were on average 12% lower in r²SCAN, and 7 to 8% in HSE06 and DD-PBE0, while HISS's scattered by 12%. For 24 of bare vacancies, the root mean square difference was 5% in HSE06 and DD-PBE0, 10% in r²SCAN and 14% in HISS. Converged again in cells eight times as large, in r²SCAN at the lower cutoff, 61 barriers moved by 0.10 eV (root mean square; 12% of their mean), and most where the defect rearranges the film widely. Nine more had saddles whose filled level lay over r²SCAN's conduction edge or within 0.3 eV of it, and at least four of those ionised. Even with their electrons kept at the defect, the nine fell by 25% on average (17% in HSE06 at those structures), and two by over 75%. We found no measured barrier or rate that is known to be this defect's, so these values are unchecked. Models of films' anneals and transistors' drift that were built on like calculations have missed their tests against measurements."], "members": [{"member": "In:Ga:Zn = 1:0:2, cooled at 10 K/ps", "note": "Over 5 of 7 sites, with a standard error of about 0.15. In r²SCAN the hop is shallow at 2 of them, where a larger cell would probably lower its barrier.", "HSE06": 1.17, "DD-PBE0": 1.18, "HISS": 1.38, "HSE06, relaxed": 1.16}, {"member": "In:Ga:Zn = 1:1:2, cooled at 30 K/ps", "note": "Over 7 of 8 sites, with a standard error of about 0.17. In r²SCAN the defect would probably ionise first at 1 of them.", "r²SCAN": 1.03, "HSE06": 1.1, "DD-PBE0": 1.15, "HISS": 1.32, "HSE06, relaxed": 1.11}, {"member": "In:Ga:Zn = 1:3:2, cooled at 10 K/ps", "note": "Over 5 of 8 sites, with a standard error of about 0.25.", "r²SCAN": 1.41, "HSE06": 1.48, "DD-PBE0": 1.54, "HISS": 1.71, "HSE06, relaxed": 1.48}], "agreement": {"margin": 0.35, "all methods": {"on_each_member's_sign": {"agree": 3, "disagree": 0}, "on_each_pair's_order": {"agree": 1, "disagree": 0, "too_close_to_tell": 2}}, "DD-PBE0 against HSE06": {"on_each_member's_sign": {"agree": 3, "disagree": 0}, "on_each_pair's_order": {"agree": 1, "disagree": 0, "too_close_to_tell": 2}, "mean_difference": 0.04, "mean_absolute_difference_as_percent_of_the_mean_size": 3.2, "mean_absolute_difference_in_changes_between_members_as_percent_of_their_mean_size": null}, "HISS against HSE06": {"on_each_member's_sign": {"agree": 3, "disagree": 0}, "on_each_pair's_order": {"agree": 1, "disagree": 0, "too_close_to_tell": 2}, "mean_difference": 0.22, "mean_absolute_difference_as_percent_of_the_mean_size": 17.6, "mean_absolute_difference_in_changes_between_members_as_percent_of_their_mean_size": null}, "HSE06, relaxed against HSE06": {"on_each_member's_sign": {"agree": 3, "disagree": 0}, "on_each_pair's_order": {"agree": 1, "disagree": 0, "too_close_to_tell": 2}, "mean_difference": 0.0, "mean_absolute_difference_as_percent_of_the_mean_size": 0.5, "mean_absolute_difference_in_changes_between_members_as_percent_of_their_mean_size": null}, "r²SCAN against HSE06": {"on_each_member's_sign": {"agree": 2, "disagree": 0}, "on_each_pair's_order": {"agree": 1, "disagree": 0}, "mean_difference": -0.07, "mean_absolute_difference_as_percent_of_the_mean_size": 5.4, "mean_absolute_difference_in_changes_between_members_as_percent_of_their_mean_size": 0.0}}}, {"quantity": "the mean over sites of log10 of the rate per second of the lowest hop found at charge 0 (from two H on metals to one H on metal and a hydroxyl), at 400 °C", "methods_and_checks": ["Plane-wave PAW DFT, in periodic amorphous cells of about 72 metal atoms that a learned potential quenched and r²SCAN relaxed. r²SCAN found the structures, and the hybrids are single points there. DD-PBE0 has 1/ε∞ of exact exchange, and HISS is a double range-separated hybrid. \"HSE06, relaxed\" is no single point, but has each structure converged again in HSE06. At each charge DFT relaxed starting structures about the site, and for a full shell that stayed there a learned potential proposed more. The lowest form at the site was taken, which needn't be the lowest in the cell. Where hops were searched, it then settled, step by step, into any lower minimum that it reaches with its electrons kept, either over less than 0.2 eV or, if that minimum is no hop away, by a way no higher than its lowest hop. Values are for the settled form unless they say otherwise. At charge 0 only forms with both H on metals were searched, and others may lie lower. At +2, which was searched less widely, the pair is H₂, or one H on metal with a hydroxyl near it. A hop moves an O or H by over 1.5 Å to another site, or changes what an H is bonded to. It keeps any trapped electrons at every minimum and saddle on its way, and in r²SCAN has a barrier back of at least 0.15 eV. Its barrier is r²SCAN's highest saddle over the start, with no zero-point energy or correction for images. Where it has several, those within 0.1 eV of that one were tested too, and some lower ones, as where its prefactor is large. Its rate adds the waiting time over any of them that lengthens the wait by a quarter or more in some method. An untested one may still be the slowest. A rate is along that one way, and counts no time in any minimum but the start. A hop's end may fall further. A single hop may be undone, so these aren't the activation energies of diffusion. A hop is a site's lowest of its sort in r²SCAN, even where the defect would sooner ionise. A site has no value where none of that sort was converged, and may have none where its search suggests a lower one, so those that have one needn't be typical. Nor has it one in a method in which the hop is shallow, with a filled level at its start or a counted saddle over the conduction edge or within 0.3 eV of it. Rates are from harmonic transition-state theory with quantum modes and no thermal expansion, times Skodje and Truhlar's tunnelling factor for a parabolic barrier. A prefactor is one saddle's rate divided by exp(−barrier/kT), so it includes the zero-point energy, which the barrier leaves out. Every method's rate has r²SCAN's prefactor, in which any other mode within 15 cm⁻¹ of zero counts as 15. Two sites of a cell that give the same values, as where they lead to one form, count once. The methods share their sites, so they can agree on a difference that is only the sites' scatter, and the margin is only about one standard error of a difference. Against the RPA at the same structures, 36 barriers of defects with H were on average 12% lower in r²SCAN, and 7 to 8% in HSE06 and DD-PBE0, while HISS's scattered by 12%. For 24 of bare vacancies, the root mean square difference was 5% in HSE06 and DD-PBE0, 10% in r²SCAN and 14% in HISS. Converged again in cells eight times as large, in r²SCAN at the lower cutoff, 61 barriers moved by 0.10 eV (root mean square; 12% of their mean), and most where the defect rearranges the film widely. Nine more had saddles whose filled level lay over r²SCAN's conduction edge or within 0.3 eV of it, and at least four of those ionised. Even with their electrons kept at the defect, the nine fell by 25% on average (17% in HSE06 at those structures), and two by over 75%. We found no measured barrier or rate that is known to be this defect's, so these values are unchecked. Models of films' anneals and transistors' drift that were built on like calculations have missed their tests against measurements."], "members": [{"member": "In:Ga:Zn = 1:0:2, cooled at 10 K/ps", "note": "Over 5 of 7 sites, with a standard error of about 1.07. In r²SCAN the hop is shallow at 2 of them, where a larger cell would probably lower its barrier.", "HSE06": 4.9, "DD-PBE0": 4.9, "HISS": 3.3, "HSE06, relaxed": 5.0}, {"member": "In:Ga:Zn = 1:1:2, cooled at 30 K/ps", "note": "Over 7 of 8 sites, with a standard error of about 1.19. In r²SCAN the defect would probably ionise first at 1 of them.", "r²SCAN": 6.1, "HSE06": 5.5, "DD-PBE0": 5.2, "HISS": 3.9, "HSE06, relaxed": 5.5}, {"member": "In:Ga:Zn = 1:3:2, cooled at 10 K/ps", "note": "Over 5 of 8 sites, with a standard error of about 2.01.", "r²SCAN": 4.0, "HSE06": 3.5, "DD-PBE0": 3.0, "HISS": 1.8, "HSE06, relaxed": 3.5}], "agreement": {"margin": 2.85, "all methods": {"on_each_member's_sign": {"agree": 2, "disagree": 0, "too_close_to_tell": 1}, "on_each_pair's_order": {"agree": 0, "disagree": 0, "too_close_to_tell": 3}}, "DD-PBE0 against HSE06": {"on_each_member's_sign": {"agree": 3, "disagree": 0}, "on_each_pair's_order": {"agree": 0, "disagree": 0, "too_close_to_tell": 3}, "mean_difference": -0.267, "mean_absolute_difference_as_percent_of_the_mean_size": 5.8, "mean_absolute_difference_in_changes_between_members_as_percent_of_their_mean_size": null}, "HISS against HSE06": {"on_each_member's_sign": {"agree": 2, "disagree": 0, "too_close_to_tell": 1}, "on_each_pair's_order": {"agree": 0, "disagree": 0, "too_close_to_tell": 3}, "mean_difference": -1.63, "mean_absolute_difference_as_percent_of_the_mean_size": 35.3, "mean_absolute_difference_in_changes_between_members_as_percent_of_their_mean_size": null}, "HSE06, relaxed against HSE06": {"on_each_member's_sign": {"agree": 3, "disagree": 0}, "on_each_pair's_order": {"agree": 0, "disagree": 0, "too_close_to_tell": 3}, "mean_difference": 0.0333, "mean_absolute_difference_as_percent_of_the_mean_size": 0.7, "mean_absolute_difference_in_changes_between_members_as_percent_of_their_mean_size": null}, "r²SCAN against HSE06": {"on_each_member's_sign": {"agree": 2, "disagree": 0}, "on_each_pair's_order": {"agree": 0, "disagree": 0, "too_close_to_tell": 1}, "mean_difference": 0.55, "mean_absolute_difference_as_percent_of_the_mean_size": 12.2, "mean_absolute_difference_in_changes_between_members_as_percent_of_their_mean_size": null}}}, {"quantity": "the mean over sites of the barrier of the lowest hop found at charge 0 (from two H on metals to H₂), in eV", "methods_and_checks": ["Plane-wave PAW DFT, in periodic amorphous cells of about 72 metal atoms that a learned potential quenched and r²SCAN relaxed. r²SCAN found the structures, and the hybrids are single points there. DD-PBE0 has 1/ε∞ of exact exchange, and HISS is a double range-separated hybrid. \"HSE06, relaxed\" is no single point, but has each structure converged again in HSE06. At each charge DFT relaxed starting structures about the site, and for a full shell that stayed there a learned potential proposed more. The lowest form at the site was taken, which needn't be the lowest in the cell. Where hops were searched, it then settled, step by step, into any lower minimum that it reaches with its electrons kept, either over less than 0.2 eV or, if that minimum is no hop away, by a way no higher than its lowest hop. Values are for the settled form unless they say otherwise. At charge 0 only forms with both H on metals were searched, and others may lie lower. At +2, which was searched less widely, the pair is H₂, or one H on metal with a hydroxyl near it. A hop moves an O or H by over 1.5 Å to another site, or changes what an H is bonded to. It keeps any trapped electrons at every minimum and saddle on its way, and in r²SCAN has a barrier back of at least 0.15 eV. Its barrier is r²SCAN's highest saddle over the start, with no zero-point energy or correction for images. Where it has several, those within 0.1 eV of that one were tested too, and some lower ones, as where its prefactor is large. Its rate adds the waiting time over any of them that lengthens the wait by a quarter or more in some method. An untested one may still be the slowest. A rate is along that one way, and counts no time in any minimum but the start. A hop's end may fall further. A single hop may be undone, so these aren't the activation energies of diffusion. A hop is a site's lowest of its sort in r²SCAN, even where the defect would sooner ionise. A site has no value where none of that sort was converged, and may have none where its search suggests a lower one, so those that have one needn't be typical. Nor has it one in a method in which the hop is shallow, with a filled level at its start or a counted saddle over the conduction edge or within 0.3 eV of it. Two sites of a cell that give the same values, as where they lead to one form, count once. The methods share their sites, so they can agree on a difference that is only the sites' scatter, and the margin is only about one standard error of a difference. Against the RPA at the same structures, 36 barriers of defects with H were on average 12% lower in r²SCAN, and 7 to 8% in HSE06 and DD-PBE0, while HISS's scattered by 12%. For 24 of bare vacancies, the root mean square difference was 5% in HSE06 and DD-PBE0, 10% in r²SCAN and 14% in HISS. Converged again in cells eight times as large, in r²SCAN at the lower cutoff, 61 barriers moved by 0.10 eV (root mean square; 12% of their mean), and most where the defect rearranges the film widely. Nine more had saddles whose filled level lay over r²SCAN's conduction edge or within 0.3 eV of it, and at least four of those ionised. Even with their electrons kept at the defect, the nine fell by 25% on average (17% in HSE06 at those structures), and two by over 75%. We found no measured barrier or rate that is known to be this defect's, so these values are unchecked. Models of films' anneals and transistors' drift that were built on like calculations have missed their tests against measurements."], "members": [{"member": "In:Ga:Zn = 1:1:2, cooled at 30 K/ps", "note": "Over 7 of 8 sites, with a standard error of about 0.15. In r²SCAN the defect would probably ionise first at 1 of them.", "r²SCAN": 1.1, "HSE06": 1.2, "DD-PBE0": 1.26, "HISS": 1.43, "HSE06, relaxed": 1.21}, {"member": "In:Ga:Zn = 1:3:2, cooled at 10 K/ps", "note": "Over 6 of 8 sites, with a standard error of about 0.07.", "r²SCAN": 1.32, "HSE06": 1.41, "DD-PBE0": 1.48, "HISS": 1.62, "HSE06, relaxed": 1.41}], "agreement": {"margin": 0.21, "all methods": {"on_each_member's_sign": {"agree": 2, "disagree": 0}, "on_each_pair's_order": {"agree": 0, "disagree": 0, "too_close_to_tell": 1}}, "HSE06 against r²SCAN": {"on_each_member's_sign": {"agree": 2, "disagree": 0}, "on_each_pair's_order": {"agree": 0, "disagree": 0, "too_close_to_tell": 1}, "mean_difference": 0.095, "mean_absolute_difference_as_percent_of_the_mean_size": 7.9, "mean_absolute_difference_in_changes_between_members_as_percent_of_their_mean_size": 4.5}, "DD-PBE0 against r²SCAN": {"on_each_member's_sign": {"agree": 2, "disagree": 0}, "on_each_pair's_order": {"agree": 1, "disagree": 0}, "mean_difference": 0.16, "mean_absolute_difference_as_percent_of_the_mean_size": 13.2, "mean_absolute_difference_in_changes_between_members_as_percent_of_their_mean_size": 0.0}, "HISS against r²SCAN": {"on_each_member's_sign": {"agree": 2, "disagree": 0}, "on_each_pair's_order": {"agree": 0, "disagree": 0, "too_close_to_tell": 1}, "mean_difference": 0.315, "mean_absolute_difference_as_percent_of_the_mean_size": 26.0, "mean_absolute_difference_in_changes_between_members_as_percent_of_their_mean_size": 13.6}, "HSE06, relaxed against r²SCAN": {"on_each_member's_sign": {"agree": 2, "disagree": 0}, "on_each_pair's_order": {"agree": 0, "disagree": 0, "too_close_to_tell": 1}, "mean_difference": 0.1, "mean_absolute_difference_as_percent_of_the_mean_size": 8.3, "mean_absolute_difference_in_changes_between_members_as_percent_of_their_mean_size": 9.1}}}, {"quantity": "the mean over sites of log10 of the rate per second of the lowest hop found at charge 0 (from two H on metals to H₂), at 400 °C", "methods_and_checks": ["Plane-wave PAW DFT, in periodic amorphous cells of about 72 metal atoms that a learned potential quenched and r²SCAN relaxed. r²SCAN found the structures, and the hybrids are single points there. DD-PBE0 has 1/ε∞ of exact exchange, and HISS is a double range-separated hybrid. \"HSE06, relaxed\" is no single point, but has each structure converged again in HSE06. At each charge DFT relaxed starting structures about the site, and for a full shell that stayed there a learned potential proposed more. The lowest form at the site was taken, which needn't be the lowest in the cell. Where hops were searched, it then settled, step by step, into any lower minimum that it reaches with its electrons kept, either over less than 0.2 eV or, if that minimum is no hop away, by a way no higher than its lowest hop. Values are for the settled form unless they say otherwise. At charge 0 only forms with both H on metals were searched, and others may lie lower. At +2, which was searched less widely, the pair is H₂, or one H on metal with a hydroxyl near it. A hop moves an O or H by over 1.5 Å to another site, or changes what an H is bonded to. It keeps any trapped electrons at every minimum and saddle on its way, and in r²SCAN has a barrier back of at least 0.15 eV. Its barrier is r²SCAN's highest saddle over the start, with no zero-point energy or correction for images. Where it has several, those within 0.1 eV of that one were tested too, and some lower ones, as where its prefactor is large. Its rate adds the waiting time over any of them that lengthens the wait by a quarter or more in some method. An untested one may still be the slowest. A rate is along that one way, and counts no time in any minimum but the start. A hop's end may fall further. A single hop may be undone, so these aren't the activation energies of diffusion. A hop is a site's lowest of its sort in r²SCAN, even where the defect would sooner ionise. A site has no value where none of that sort was converged, and may have none where its search suggests a lower one, so those that have one needn't be typical. Nor has it one in a method in which the hop is shallow, with a filled level at its start or a counted saddle over the conduction edge or within 0.3 eV of it. Rates are from harmonic transition-state theory with quantum modes and no thermal expansion, times Skodje and Truhlar's tunnelling factor for a parabolic barrier. A prefactor is one saddle's rate divided by exp(−barrier/kT), so it includes the zero-point energy, which the barrier leaves out. Every method's rate has r²SCAN's prefactor, in which any other mode within 15 cm⁻¹ of zero counts as 15. Two sites of a cell that give the same values, as where they lead to one form, count once. The methods share their sites, so they can agree on a difference that is only the sites' scatter, and the margin is only about one standard error of a difference. Against the RPA at the same structures, 36 barriers of defects with H were on average 12% lower in r²SCAN, and 7 to 8% in HSE06 and DD-PBE0, while HISS's scattered by 12%. For 24 of bare vacancies, the root mean square difference was 5% in HSE06 and DD-PBE0, 10% in r²SCAN and 14% in HISS. Converged again in cells eight times as large, in r²SCAN at the lower cutoff, 61 barriers moved by 0.10 eV (root mean square; 12% of their mean), and most where the defect rearranges the film widely. Nine more had saddles whose filled level lay over r²SCAN's conduction edge or within 0.3 eV of it, and at least four of those ionised. Even with their electrons kept at the defect, the nine fell by 25% on average (17% in HSE06 at those structures), and two by over 75%. We found no measured barrier or rate that is known to be this defect's, so these values are unchecked. Models of films' anneals and transistors' drift that were built on like calculations have missed their tests against measurements."], "members": [{"member": "In:Ga:Zn = 1:1:2, cooled at 30 K/ps", "note": "Over 7 of 8 sites, with a standard error of about 0.88. In r²SCAN the defect would probably ionise first at 1 of them.", "r²SCAN": 5.6, "HSE06": 4.9, "DD-PBE0": 4.4, "HISS": 3.2, "HSE06, relaxed": 4.8}, {"member": "In:Ga:Zn = 1:3:2, cooled at 10 K/ps", "note": "Over 6 of 8 sites, with a standard error of about 0.63.", "r²SCAN": 4.4, "HSE06": 3.7, "DD-PBE0": 3.2, "HISS": 2.1, "HSE06, relaxed": 3.7}], "agreement": {"margin": 1.24, "all methods": {"on_each_member's_sign": {"agree": 2, "disagree": 0}, "on_each_pair's_order": {"agree": 0, "disagree": 0, "too_close_to_tell": 1}}, "HSE06 against r²SCAN": {"on_each_member's_sign": {"agree": 2, "disagree": 0}, "on_each_pair's_order": {"agree": 0, "disagree": 0, "too_close_to_tell": 1}, "mean_difference": -0.7, "mean_absolute_difference_as_percent_of_the_mean_size": 14.0, "mean_absolute_difference_in_changes_between_members_as_percent_of_their_mean_size": null}, "DD-PBE0 against r²SCAN": {"on_each_member's_sign": {"agree": 2, "disagree": 0}, "on_each_pair's_order": {"agree": 0, "disagree": 0, "too_close_to_tell": 1}, "mean_difference": -1.2, "mean_absolute_difference_as_percent_of_the_mean_size": 24.0, "mean_absolute_difference_in_changes_between_members_as_percent_of_their_mean_size": null}, "HISS against r²SCAN": {"on_each_member's_sign": {"agree": 2, "disagree": 0}, "on_each_pair's_order": {"agree": 0, "disagree": 0, "too_close_to_tell": 1}, "mean_difference": -2.35, "mean_absolute_difference_as_percent_of_the_mean_size": 47.0, "mean_absolute_difference_in_changes_between_members_as_percent_of_their_mean_size": null}, "HSE06, relaxed against r²SCAN": {"on_each_member's_sign": {"agree": 2, "disagree": 0}, "on_each_pair's_order": {"agree": 0, "disagree": 0, "too_close_to_tell": 1}, "mean_difference": -0.75, "mean_absolute_difference_as_percent_of_the_mean_size": 15.0, "mean_absolute_difference_in_changes_between_members_as_percent_of_their_mean_size": null}}}]}